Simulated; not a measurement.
{"material": "amorphous Al₆₉Ta₁₃Zr₁₀Sc₈ oxide", "family": "amorphous high-κ oxides", "design": {"base": "Al", "second": "Sc", "second_percent": 8, "third": "Ta", "third_percent": 13, "fourth": "Zr", "fourth_percent": 10, "nitrogen": 0}, "nominal_atomic_percent": {"Al": 25.75, "O": 62.69, "Sc": 2.99, "Ta": 4.85, "Zr": 3.73}, "method": "The learned potential PET-MAD-S 1.6 cooled 6 melts of about 101 atoms (starting temperature 2900 to 3600 K) at 63 to 79 K/ps, with its pressure corrected to DFT's, to 45% of their starting temperature, and then to 300 K in a few ps. r²SCAN+rVV10 then relaxed each glass's atoms and volume at 0 K. Springs kept the hot anions from pairing. So fast a quench leaves more disorder than a real glass has, and the composition may really crystallise or unmix. VASP then calculated the cells in r²SCAN+rVV10 at one k-point, without spin. A cell counts as relaxed if no force is over 0.15 eV/Å. A learned potential proposes how the ions follow a strain or a field, and directions in which it slides are pinned. That can leave one cell's modulus a fifth too high. The moduli are Voigt's averages, an upper bound. Neighbours are counted within 1.32 times the cation's usual distance to its three nearest anions, and their means are over the cations. The mean bond length averages each kind of bond's median. The formation energy is from the elements' crystals and molecules, whose runs had their own cutoff and k-meshes, with no correction. The electrons' responses are plain r²SCAN's. The spectrum is of independent electrons on a finer mesh, with the empty bands raised by HSE06's shift. Tauc's line is fitted where α is 30,000 to 200,000 per cm, and no gap is given where it ends well below the cells' lowest transitions. The index is at 633 nm, from ε∞ in a finite field, with that spectrum's dispersion.", "check_against_measurements": {"summary": "Against measurements on dense films and bulk glasses of oxides and oxynitrides, this method's mean error, and its root-mean-square error in a change, were: density 1% low and 5% (45 cases); Young's modulus 18% low and 21% (29 cases); index 1% high and 3% (34 cases); dielectric constant κ 3% low and 37% (76 cases); Tauc gap 13% low and 23% (31 cases, and 1 with no value). Over amorphous materials of all sorts, they were 1% high and 2% for 50 bond lengths, and 1% high and 13% for 53 coordination numbers. No formation energy or thermal conductivity was compared.", "properties": {"density": {"bar": "met", "least_change_taken_as_resolved": "12%"}, "Young's modulus": {"bar": "missed, with an error in a change of 21% (23% among films), against a bar of 11% and 64% for predicting no change", "least_change_taken_as_resolved": "26%"}, "refractive index": {"bar": "missed, with an error in a change of 4.1% among films, against a bar of 3.5% and 19% for predicting no change", "least_change_taken_as_resolved": "7%"}, "dielectric constant κ": {"bar": "missed, with an error in a change of 37% (45% among films), against a bar of 15% and 90% for predicting no change", "least_change_taken_as_resolved": "57%"}, "Tauc gap": {"bar": "missed, with an error in a change of 23%, against a bar of 9% and 39% for predicting no change", "least_change_taken_as_resolved": "26%"}, "mean bond length": {"bar": "missed, with an error in a change of 2.7% among films, against a bar of 2% and 22% for predicting no change", "least_change_taken_as_resolved": "4%"}, "mean coordination number": {"bar": "missed, with an error in a change of 13% (15% among films), against a bar of 10% and 69% for predicting no change", "least_change_taken_as_resolved": "17%"}}}, "density_g_per_cm3": {"mean": 4.451, "standard_error": 0.054, "cells": 6}, "youngs_modulus_gpa": {"mean": 138.503, "standard_error": 8.44, "cells": 6}, "refractive_index": {"mean": 1.858, "standard_error": 0.009, "cells": 4}, "static_dielectric_constant": {"mean": 13.025, "standard_error": 0.32, "cells": 4}, "tauc_gap_ev": {"mean": 5.162, "standard_error": 0.046, "cells": 4}, "mean_coordination": {"mean": 5.058, "standard_error": 0.07, "cells": 6}, "mean_bond_length_angstrom": {"mean": 1.905, "standard_error": 0.006, "cells": 6}, "formation_energy_ev_per_atom": {"mean": -3.282, "standard_error": 0.008, "cells": 6}, "reuss_lower_bound_on_youngs_modulus_gpa": 123.899, "neighbours": {"Al": {"O": {"number": 4.628, "median_distance_angstrom": 1.808}}, "O": {"Al": {"number": 1.9, "median_distance_angstrom": 1.808}, "Sc": {"number": 0.279, "median_distance_angstrom": 2.105}, "Ta": {"number": 0.458, "median_distance_angstrom": 1.994}, "Zr": {"number": 0.371, "median_distance_angstrom": 2.14}}, "Sc": {"O": {"number": 5.889, "median_distance_angstrom": 2.105}}, "Ta": {"O": {"number": 5.8, "median_distance_angstrom": 1.994}}, "Zr": {"O": {"number": 6.409, "median_distance_angstrom": 2.14}}}, "spectrum": {"note": "Near and below the gap it includes the defect states that so fast a quench leaves.", "photon_energy_ev": [4.2, 4.7, 5.2, 5.7, 6.2, 6.7, 7.2, 7.7, 8.2], "epsilon_2": [0.0, 0.0, 0.011, 0.246, 0.822, 1.674, 2.456, 2.858, 2.965]}, "notes_on_the_results": {"remarks": ["HSE06's highest filled and lowest empty levels at Γ, which may be a defect's, lie 5.21, 5.34, 5.33, 5.07 eV apart in the cells. It puts the six levels on each side of the gap 1.17 eV further apart, on average, than r²SCAN does.", "Tauc's line is fitted to the cells' mean r²SCAN spectrum of independent electrons, raised by that much, where α is 30,000 to 200,000 cm⁻¹. α first reaches 10,000 cm⁻¹ at 5.45 eV and 100,000 cm⁻¹ at 6.15 eV.", "The cells' own indices are 1.863, 1.858, 1.832, 1.877, and those cells' mean density is 4.496 g/cm³."]}, "run_times": ["melt and quench on the learned potential PET-MAD-S 1.6 (with VASP's single points, to correct its pressure), 6 runs (99 to 102 atoms): 8,075 to 8,528 s each on 4 vCPUs (AMD EPYC).", "r²SCAN+rVV10 relaxation in VASP, 6 runs (99 to 102 atoms): 327 to 1,698 s each on 16 vCPUs (AMD EPYC).", "r²SCAN response to a field in VASP, 4 runs (99 to 102 atoms): 1,435 to 2,393 s each on 16 vCPUs (AMD EPYC).", "r²SCAN+rVV10 force constants in VASP, 4 runs (99 to 102 atoms): 698 to 864 s each on 16 vCPUs (AMD EPYC).", "r²SCAN+rVV10 elastic constants in VASP, 6 runs (99 to 102 atoms): 696 to 1,580 s each on 16 vCPUs (AMD EPYC, Intel Xeon).", "HSE06 levels in VASP, 4 runs (99 to 102 atoms): 145 to 694 s each on 16 vCPUs (AMD EPYC).", "r²SCAN optical spectrum in VASP, 4 runs (99 to 102 atoms): 591 to 771 s each on 16 vCPUs (AMD EPYC, Intel Xeon)."]}